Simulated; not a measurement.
{"formula": "Y6O5F8", "space_group": "P2_12_12", "property": "Bader charges", "method": {"name": "r²SCAN, with Bader's analysis of the density", "program": "our DFT code", "known_error": "In our tests on over 100 crystals, our DFT code's and VASP's mean charges of an element differed by 0.01 e in the median, and by about 0.3 e at most, in perchlorates, where our DFT code's match a calculation with all the electrons."}, "notes": ["Sites are numbered by element in the order of the structure's list, and are given only where an element's atoms differ by 0.05 e or more.", "A Bader charge is not an oxidation state: in a salt it's usually smaller, and in an alloy it also counts how the atoms share the space.", "Our own script averages the atoms' charges, and gives any maximum of the density on a bond between two like atoms of a non-metal or metalloid to those atoms.", "The remaining notes are on the crystal's structure and ground state.", "The gap in r²SCAN is typically 20 to 30% too narrow, by our tests."], "structure": {"cell": {"a": 5.533, "b": 33.085, "c": 5.429}, "sites": [["Y", "2a", 0, 0, 0.2054], ["Y", "2b", 0, 0.5, 0.2163], ["Y", "4c", 0.0077, 0.1643, 0.2095], ["Y", "4c", 0.0191, 0.9176, 0.7886], ["Y", "4c", 0.0236, 0.5827, 0.8018], ["Y", "4c", 0.0419, 0.7494, 0.776], ["Y", "4c", 0.0337, 0.3348, 0.2131], ["O", "4c", 0.228, 0.0421, 0.9817], ["O", "4c", 0.2277, 0.4582, 0.9926], ["O", "4c", 0.2375, 0.2896, 0.9622], ["O", "4c", 0.2426, 0.6277, 0.0338], ["O", "4c", 0.2428, 0.8747, 0.0203], ["F", "4c", 0.0837, 0.2498, 0.3866], ["F", "4c", 0.1074, 0.8149, 0.5914], ["F", "4c", 0.1247, 0.6858, 0.5943], ["F", "4c", 0.1408, 0.1117, 0.4417], ["F", "4c", 0.1487, 0.386, 0.4628], ["F", "4c", 0.1748, 0.9626, 0.5155], ["F", "4c", 0.174, 0.5375, 0.5256], ["F", "4c", 0.2373, 0.2085, 0.9521]], "relaxed_in": "r²SCAN", "starting_structure": "a calculated one from the Materials Project"}, "values": {"mean_charges_e": {"Y": 2.31, "O": -1.43, "F": -0.84}, "charges_of_unlike_sites_e": {"Y1": 2.3, "Y2": 2.3, "Y3": 2.31, "Y4": 2.29, "Y5": 2.29, "Y6": 2.34, "Y7": 2.3}, "mean_basin_volumes_Å3": {"Y": 12.2, "O": 14.1, "F": 13.1}}, "ground_state": {"method": "r²SCAN", "program": "our DFT code", "energy_above_hull_meV_per_atom": 13, "magnetic_order": "none"}, "run_times": {"this_property": ["Our DFT code, r²SCAN single point with Bader charges (76 atoms, 48 k-points): 63 s on 16 vCPUs (AMD EPYC)."]}}